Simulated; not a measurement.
{"step": "Ti(C6H6)(NH3)* → Ti(C6H6)(NH2)* + H*", "abbreviations": {"C6H6": "benzene, C6H6"}, "face": "TiN(100)", "about": "Part of a network of reactions for the thermal atomic layer deposition of TiN on itself. The slab was cut from the crystal at rev-vdW-DF2's lattice (a = 4.230 Å), and is 6.4 Å thick, with its lowest 50% of atoms held and N and Ti outermost. In rev-vdW-DF2 it had the lowest surface energy of 6 endings with the film's own formula, of 6 low-index faces that aren't polar, each in its smallest cell. In rev-vdW-DF2's tests of this slab with Cl, CO and an adatom, a finer k-mesh than the energies' moved an energy of adsorption by up to 0.03 eV (1.4%), a wider cell (where the site was the same) by 0.010 eV (0.5%), and more held layers by 0.12 eV (6.2%), where the percentages are of those energies' mean size. Its low work function can bring the program's warning of density in the vacuum, but 7.5 Å more vacuum moved the energies of NH₃, NH₂ and Br by under 0.001 eV (0.1% of their binding). Vibrations are taken on a rigid slab, so by the reduced mass the stretch of a bond to one of its N, other than H's, can be a quarter or more too low.", "method": "Plane-wave PAW DFT in our DFT code. rev-vdW-DF2 made the structures and vibrations, from starts that learned potentials proposed, and r²SCAN+rVV10, optB88-vdW and RPBE are single points on those structures. optB88-vdW is close kin to rev-vdW-DF2, so their agreement shows little, and RPBE has no dispersion, so it binds large fragments too weakly. A star marks what is adsorbed. Each fragment is alone in its cell on a clean face, where a film that grows is crowded and rough. Energies are electronic, with no zero-point energy unless they say so. The slab is Ti48N48, with its lowest 48 atoms held, in a cell of 1.07 nm² by 25 Å, with a dipole correction. Its k-mesh is 2×2 shifted for structures and 3×3 for energies, which are extrapolated from a Gaussian smearing of 0.2 eV. Each energy had a search for lower electronic states. rev-vdW-DF2's also tested for a magnet, and the other methods have spin only where it found one. Wavenumbers are with the slab held still, so by the reduced mass the stretch of a bond to one of its atoms is too low, by up to about half where that atom is much the lighter. Reactants and products are each at their lowest found, and apart, from runs that aren't among those timed here. Atoms count as bonded within 1.22 times the sum of their covalent radii plus 0.1 Å, and hollows of different stacking aren't told apart.", "search": "The learned potential PET-MAD began 18 scans and 40 guesses with the bonds half made, and refined the lowest, which it also tried at 24 other places. Another learned potential climbed from 32 copies of the lowest tops. DFT tried 2 of the lowest paths, and a lower one may exist. Moves between sites and conformers are taken to be faster than the step. One calculator jumped between all these structures, which is the likely cause of any warning on its trajectory's energy.", "known_errors": ["Against 15 barriers of small molecules on Ru, Rh, Ir and NiAl, derived from measurements (three are those of functionals that match molecular beams, one of them RPBE), the mean absolute error was 0.41 eV (46% of the mean size) in rev-vdW-DF2, 0.50 (55%) in r²SCAN+rVV10, 0.35 (39%) in optB88-vdW and 0.16 (18%) in RPBE. On average rev-vdW-DF2 put the 7 from the gas 0.56 eV (77%) too low, the 5 splittings on the surface 0.29 eV (31%) too low and the 3 recombinations 0.28 eV (22%) too high. In rev-vdW-DF2, 29 differences between them of over 0.2 eV (0.87 on average) were 58% off, and 86% had the right sign. So rev-vdW-DF2 missed our pass mark (0.2 eV and 25%, with differences under 50% off and 85% right in sign). RPBE met it. Trends between faces are barely tested. No measured case had a halogen, a precursor or a large ligand, or was on Mo or a silicide.", "In all 26 whole reactions that were checked against tabulated enthalpies (of metal halides, carbonyls and RuO₄), all four methods put the way from the gaseous precursor to the film too far uphill, by a mean 1.6 to 1.9 eV a molecule (47% to 57% of the mean size). Their spread doesn't show this error, and how it's shared among the steps is unknown.", "A random 162 steps were searched again on PET-MAD alone, about three times as hard and from another seed. In rev-vdW-DF2 its top was over 0.1 eV lower (about 14% of a typical barrier) in 24, and that much higher in 11. Only 10 of the lower ones were converged saddles that lead to the products, and those were at most 0.5 eV lower.", "As a test of the program alone, VASP made r²SCAN+rVV10 single points on the same structures for 1099 steps of smaller fragments without spin. Its barriers differed from our DFT code's by a mean 0.004 eV (0.6% of their mean size), and by at most 0.03."], "outcome": "The top is a saddle that was converged on DFT's forces, with a negative curvature along its mode. DFT relaxations from its two sides gave the structures before and after it. Those could stop at 0.05 eV/Å, so either may be a shelf and no true minimum.", "top_above_the_reactants_eV": {"rev-vdW-DF2": 0.38, "r²SCAN+rVV10": 0.38, "optB88-vdW": 0.41, "RPBE": 0.46, "range": "0.08 eV, 20% of their mean size (0.03 eV without RPBE)"}, "reaction_energy_eV": {"rev-vdW-DF2": -0.52, "r²SCAN+rVV10": -0.75, "optB88-vdW": -0.66, "RPBE": -0.58, "range": "0.23 eV, 37% of their mean size (0.23 eV without RPBE)", "signs": "agree"}, "rates": {"about": "By transition-state theory, at kT/h over the highest in free energy of the top and the two sides, with no tunnelling, diffusion or count of equivalent paths. Where two fragments meet, a constant is per site, and is to be multiplied by both coverages. The adsorbate's atoms vibrate harmonically on a rigid slab, with imaginary modes and those under 50 cm⁻¹ raised to that, which understates the entropy of what is loosely bound.", "°C": [200, 300, 400], "forward": {"rev-vdW-DF2_zero_point_change_to_the_top_eV": -0.14, "rev-vdW-DF2_prefactor_over_the_top_at_300_°C_per_s": "2.4e+12", "log10_rate_constant_per_s": {"rev-vdW-DF2": [9.8, 10.2, 10.6], "r²SCAN+rVV10": [9.7, 10.2, 10.6], "optB88-vdW": [9.4, 10.0, 10.3], "RPBE": [8.9, 9.6, 10.0], "range": [0.9, 0.6, 0.6], "range_without_RPBE": [0.4, 0.2, 0.3]}}, "backward": {"rev-vdW-DF2_zero_point_change_to_the_top_eV": 0.01, "rev-vdW-DF2_prefactor_over_the_top_at_300_°C_per_s": "5.0e+12", "log10_rate_constant_per_s": {"rev-vdW-DF2": [2.9, 4.7, 5.9], "r²SCAN+rVV10": [0.5, 2.6, 4.1], "optB88-vdW": [1.2, 3.2, 4.6], "RPBE": [1.5, 3.5, 4.9], "range": [2.4, 2.1, 1.8], "range_without_RPBE": [2.4, 2.1, 1.8]}}}, "in_rev-vdW-DF2": {"apart": {"Ti(C6H6)(NH3)*": "Ti to 1 N and 4 Ti; C to 1 Ti; N to 1 Ti", "Ti(C6H6)(NH2)*": "Ti to 1 N and 4 Ti; N to 1 Ti", "H*": "H to 1 Ti"}, "along_the_path": {"before": {"eV_against_the_top_on_the_structures_mesh": -0.39, "parting_N14–H16_Å": 1.04, "bonded": "Ti to 1 N and 4 Ti; C to 1 Ti; N to 1 Ti"}, "top": {"eV_against_the_top_on_the_structures_mesh": 0.0, "parting_N14–H16_Å": 1.36, "bonded": "Ti to 1 N and 4 Ti; C to 1 Ti; N to 1 Ti; H to 1 N and 1 Ti"}, "after": {"eV_against_the_top_on_the_structures_mesh": -0.46, "parting_N14–H16_Å": 2.2, "bonded": "Ti to 1 N and 4 Ti; N to 1 Ti; H to 1 N"}}, "at_the_top": {"bonds_to_the_slab_Å": {"Ti1–N(s)": [2.02], "Ti1–Ti(s)": [2.79, 3.02, 3.04, 3.18], "C8–Ti(s)": [2.64], "N14–Ti(s)": [2.25], "H16–N(s)": [1.34], "H16–Ti(s)": [1.97]}, "own_bonds_Å": {"Ti1–C2": 2.35, "Ti1–C4": 2.29, "C2–C4": 1.42, "Ti1–C6": 2.26, "C4–C6": 1.43, "Ti1–C8": 2.29, "C6–C8": 1.44, "Ti1–C10": 2.25, "C8–C10": 1.44, "Ti1–C12": 2.3, "C2–C12": 1.42, "C10–C12": 1.43, "Ti1–N14": 2.23}, "bader_charge_e": 0.24, "bader_charges_e": {"Ti1": 1.3, "C2": -0.13, "C4": -0.16, "C6": -0.18, "C8": -0.26, "C10": -0.19, "C12": -0.15, "N14": -1.23}, "work_function_eV": {"clean": 3.17, "with_it": 3.16}, "d_band_centre_of_the_bonded_atoms_when_clean_eV": 0.79, "largest_move_of_a_slab_atom_Å": 0.1, "wavenumbers_cm-1": "1365i 9 61 94 115 142 148 191 287 305 357 375 379 411 429 518 566 581 587 643 696 718 727 760 766 800 855 930 964 969 998 1066 1094 1113 1283 1293 1349 1378 1380 1410 1417 1455 1534 2976 3075 3094 3099 3112 3115 3327 3418", "structure_Å": "Ti1 0.00 0.00 1.99; C2 -0.01 0.00 4.33; H3 0.85 0.17 4.99; C4 -0.27 -1.31 3.85; H5 0.35 -2.15 4.16; C6 -1.36 -1.53 2.96; H7 -1.63 -2.54 2.66; C8 -2.18 -0.42 2.56; H9 -3.14 -0.61 2.06; C10 -1.82 0.92 2.94; H11 -2.45 1.76 2.64; C12 -0.74 1.12 3.85; H13 -0.48 2.13 4.17; N14 2.19 0.43 2.09; H15 2.54 -0.36 2.66; H16 3.21 0.63 1.22; H17 2.22 1.28 2.67; Ti(s) 1.79 0.35 -0.13; Ti(s) -2.37 -0.50 -0.08; Ti(s) 0.14 -2.21 -0.09; Ti(s) -0.73 2.08 -0.08; N(s) -0.26 -0.06 -0.01; N(s) 3.90 0.77 0.08"}}, "run_times": ["a search for a fragment's poses with the learned potential PET-MAD (113 atoms): 904 s on 16 vCPUs (AMD EPYC).", "a search for a step's saddles with the learned potential PET-MAD (113 atoms): 757 s on 16 vCPUs (AMD EPYC).", "rev-vdW-DF2 search for a saddle and its ends in our DFT code, with the learned potential PET-MAD choosing the steps (113 atoms): 680 s on 16 vCPUs (AMD EPYC).", "rev-vdW-DF2 relaxation of a slab in our DFT code (96 atoms): 72 s on 16 vCPUs (Intel Xeon).", "rev-vdW-DF2 single point on a slab in our DFT code, with a search for lower electronic states, 3 runs (96 to 113 atoms): 53 to 339 s each on 16 vCPUs (AMD EPYC, Intel Xeon).", "r²SCAN+rVV10 single point on a slab in our DFT code, with a search for lower electronic states, 2 runs (96 to 113 atoms): 141 to 142 s each on 16 vCPUs (AMD EPYC).", "optB88-vdW single point on a slab in our DFT code, with a search for lower electronic states, 2 runs (96 to 113 atoms): 53 to 133 s each on 16 vCPUs (AMD EPYC, Intel Xeon).", "RPBE single point on a slab in our DFT code, with a search for lower electronic states, 2 runs (96 to 113 atoms): 76 to 125 s each on 16 vCPUs (AMD EPYC, Intel Xeon).", "searches for saddles and their ends with a learned potential, and not DFT (113 atoms): 16 s on one shared H100.", "rev-vdW-DF2 force constants of an adsorbate by finite differences in our DFT code, 3 runs (113 atoms): 457 to 874 s each on 16 vCPUs (AMD EPYC)."]}